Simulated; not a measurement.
{"formula": "La2TiVO6", "space_group": "P2_1/c", "property": "dielectric response", "method": {"name": "r²SCAN+U (U = 1.4 eV on Ti and 1 eV on V) finite displacements for the vibrations and the Born charges, by forces and Berry phases, and HSE06 perturbation theory for the electronic permittivity, at 0 K, in its magnetic order", "program": "dft", "known_error": "In our tests of this method on magnetic insulators in which HSE06 gave a value, most of them with a U, the electronic permittivity was typically 5% from the measured one (12 crystals, whose mean errors reached 10%), and the static one typically 7% (15, many measured at room temperature, whose mean errors reached 21%)."}, "notes": ["Perturbation theory here doesn't take r²SCAN with spin, so the electronic permittivity is HSE06's, on the same structure.", "The indices and the reflectance, at normal incidence, hold well below the gap and above the vibrations, and the polarisability is by Clausius and Mossotti's relation. A single permittivity is a mean over directions, and the single index and the reflectance follow from the mean electronic permittivity. The principal indices are listed lowest first, and the birefringence is their spread.", "Tensors have x along a and y in the plane of a and b, and a Born tensor is that of the atom at its site's listed position, with a row for each direction of the field. An element's sites are numbered in the structure's order.", "The listed frequencies are harmonic, at Γ and transverse, with each degenerate set given once. Stability away from Γ wasn't calculated.", "The remaining notes are on the crystal's structure and ground state.", "In our tests on oxides, the gap in r²SCAN with a U missed measured ones by 0.5 eV on average, and was about as often too wide as too narrow.", "r²SCAN+U can choose the wrong magnetic order, or give one to a crystal that really has none."], "caution": "Some of these results are doubtful; see the notes after them.", "structure": {"cell": {"a": 5.577, "b": 5.636, "c": 9.668, "beta": 125.15}, "sites": [["La", "4e", 0.2431, 0.0389, 0.7506], ["Ti", "2a", 0, 0, 0], ["V", "2d", 0.5, 0, 0.5], ["O", "4e", 0.1579, 0.2184, 0.4562], ["O", "4e", 0.2396, 0.7032, 0.4586], ["O", "4e", 0.3223, 0.0203, 0.2419]], "relaxed_in": "r²SCAN+U (U = 1.4 eV on Ti and 1 eV on V)", "starting_structure": "a calculated one from the Alexandria database"}, "values": {"static_permittivity": 28.6, "electronic_permittivity": 6.01, "ionic_permittivity": 22.6, "refractive_index": 2.45, "principal_refractive_indices": [2.443, 2.451, 2.459], "birefringence": 0.015, "reflectance_below_the_gap": 0.177, "electronic_polarisability_Å3_per_formula_unit": 18.6, "static_permittivity_tensor": [[28.6, 0, -1.0], [0, 28.5, 0], [-1.0, 0, 28.7]], "electronic_permittivity_tensor": [[6.02, 0, -0.04], [0, 6.01, 0], [-0.04, 0, 6.0]], "born_charges_e": [{"site": "La", "mean": 4.4, "tensor": [[4.56, 0.31, -0.13], [0.2, 4.37, 0.16], [0.1, -0.07, 4.28]]}, {"site": "Ti", "mean": 6.22, "tensor": [[6.33, 0.41, -0.5], [-0.19, 6.14, 0.07], [0.27, 0.18, 6.19]]}, {"site": "V", "mean": 1.04, "tensor": [[1.07, -0.23, -0.38], [0.31, 0.98, -0.01], [0.44, 0.14, 1.07]]}, {"site": "O1", "mean": -2.68, "tensor": [[-2.59, 0.86, 0.41], [0.57, -3.27, -0.61], [0.08, -0.3, -2.18]]}, {"site": "O2", "mean": -2.67, "tensor": [[-3.21, -0.43, 0.39], [-0.79, -2.63, 0.24], [0.13, -0.04, -2.17]]}, {"site": "O3", "mean": -2.69, "tensor": [[-2.46, 0.21, -0.23], [0.23, -2.03, -0.11], [-0.68, -0.25, -3.56]]}], "infrared_active_frequencies_cm-1": [83, 107, 108, 153, 160, 161, 173, 179, 218, 250, 252, 268, 292, 295, 310, 313, 316, 322, 335, 341, 352, 366, 368, 369, 411, 436, 499, 505, 511, 517, 526, 527, 536], "permittivity_that_each_adds": [0.03, 0.3, 0.07, 4.48, 4.41, 4.15, 0.02, 0.11, 0.06, 0.08, 0.26, 0.41, 0.37, 0.11, 0.02, 0.03, 0.43, 0.66, 0.4, 0.5, 0.61, 1.56, 0.54, 1.26, 0.41, 0.01, 0.09, 0.02, 0.38, 0.0, 0.04, 0.47, 0.31], "other_optical_frequencies_cm-1": [92, 101, 124, 132, 141, 155, 166, 187, 190, 245, 293, 313, 338, 361, 410, 412, 419, 481, 524, 525, 535, 592, 650, 652], "highest_polar_longitudinal_frequency_cm-1": 662}, "ground_state": {"method": "r²SCAN+U", "program": "dft", "energy_above_hull_meV_per_atom": 0, "magnetic_order": "antiferromagnetic"}, "notes_on_the_results": {"notes": ["Of the 22.6 that the ions add to the mean permittivity, 4.48 comes from the vibration at 153 cm⁻¹ (kinetic energy 42% O, 35% La and 14% V), 4.41 from that at 160 cm⁻¹ (40% La, 34% O, 16% V and 11% Ti) and 4.15 from that at 161 cm⁻¹ (36% La, 36% O, 17% V and 10% Ti). The lowest vibration that adds 0.1 or more is at 107 cm⁻¹ (88% La), and adds 0.30. The polar vibrations' mean frequency, weighted by what each adds and taken over inverse squares, is 189 cm⁻¹.", "The lowest optical vibration's kinetic energy is 93% La, and the highest one's 100% O.", "Where the gap without exact exchange is narrow or closed, as it is here, HSE06's electronic permittivity can be far off.", "The structure's symmetry forbids piezoelectricity.", "For comparison, the crystal was relaxed again and calculated wholly in PBEsol, with a U of 2.4 eV on V. Its volume there is 2.4% smaller. Its gap on the k-mesh is then 0.86 eV. That gives a mean electronic permittivity of 8.80 and a static one of 32.7, with the lowest vibration at 82 cm⁻¹. That relaxation, and any run in PBEsol with phonons or Berry phases, count in this record's times, but not in its values.", "The remaining notes are on the crystal's structure and ground state.", "The lowest calculated mixture of competing phases rests on the fitted energy of V, with which that metal's compounds are usually off by 0.1 eV for each of its atoms, and seldom by over 0.3. Alloys and other metal-rich compounds of V are left out in r²SCAN+U, and one of them might lower the mixture."]}, "run_times": {"this_property": ["r²SCAN+U finite-difference Γ-point phonons with their ground state (20 atoms, 96 k-points, spin-polarised): 20 min on 16 vCPUs (AMD EPYC).", "r²SCAN+U single point with Berry-phase polarisation, 31 runs (20 atoms, 245 k-points, spin-polarised): 47 s to 4.1 min each on 16 vCPUs, summing to 52 min.", "HSE06 single point (20 atoms, 36 k-points, spin-polarised): 51 s on 16 vCPUs (AMD EPYC).", "HSE06 DFPT permittivity and Born charges with their ground state (20 atoms, 36 k-points, further k-points of its own for the field's response, spin-polarised): 9.2 min on 32 vCPUs (AMD EPYC).", "PBEsol+U single point (20 atoms, 36 k-points, spin-polarised): 34 s on 4 vCPUs (AMD EPYC).", "PBEsol+U single point, 2 runs (20 atoms, spin-polarised): 26 s (150 k-points) and 34 s (192 k-points) on 16 vCPUs.", "PBEsol+U relaxation (20 atoms, 72 k-points, spin-polarised, 6 steps): 27 s on 16 vCPUs (AMD EPYC).", "PBEsol+U single point with band energies, 3 runs (20 atoms, 150 k-points, spin-polarised): from 24 s (bands at 17 k-points) to 53 s (bands at 278 k-points) on 16 vCPUs (AMD EPYC), summing to 1.9 min.", "PBEsol+U DFPT Γ-point phonons, permittivity and Born charges with their ground state (20 atoms, 96 k-points, further k-points of its own for the field's response, spin-polarised): 8.0 min on 16 vCPUs (AMD EPYC).", "Together these used 27 vCPU-hours."]}}